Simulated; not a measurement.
{"formula": "Au4In2Ge", "space_group": "P-1", "property": "plasma frequency and Fermi velocity", "method": {"name": "r²SCAN", "program": "The DFT code and BoltzTraP2 26.3.1", "known_error": "In our tests on 28 metals, its plasma frequencies missed the measured ones by 13% in the median and were mostly too high, most of all in the magnets Fe and FeSn, at 1.7 and 2.6 times the measured."}, "notes": ["BoltzTraP2 interpolated the bands from 7981 irreducible k-points. The sums over the Fermi surface are at 300 K, without spin–orbit coupling. The plasma frequency is Drude's, unscreened. All electrons are taken to have one mean free path λ, which isn't calculated. Correlations that make electrons heavier are left out."], "values": {"plasma_frequency_eV": 4.67, "rms_fermi_velocity_1e5_m_per_s": 7.29, "resistivity_times_mean_free_path_1e-16_ohm_m2": 17.4, "lowest_plasma_frequency_eV": 4.5, "highest_plasma_frequency_eV": 4.84, "resistivity_times_mean_free_path_along_best_axis_1e-16_ohm_m2": 16.6, "resistivity_times_mean_free_path_along_worst_axis_1e-16_ohm_m2": 18.5}, "structure": {"cell": {"a": 6.143, "b": 6.955, "c": 6.944, "alpha": 84.72, "beta": 89.4, "gamma": 87.13}, "sites": [["Au", "2i", 0.0132, 0.3302, 0.389], ["Au", "2i", 0.1848, 0.9092, 0.8932], ["Au", "2i", 0.318, 0.5054, 0.8651], ["Au", "2i", 0.404, 0.8165, 0.5502], ["In", "2i", 0.2349, 0.6604, 0.2335], ["In", "2i", 0.3072, 0.1737, 0.134], ["Ge", "2i", 0.2679, 0.2179, 0.6651]], "relaxed_in": "r²SCAN", "starting_structure": "a calculated one from the Alexandria database"}, "ground_state": {"method": "r²SCAN", "program": "dft", "energy_above_hull_meV_per_atom": 60, "magnetic_order": "none"}, "notes_on_the_results": {"notes": ["The plasma frequency is 4.84 eV at 20° from [1−10], 4.69 at 9° from [11−1] and 4.50 at 16° from [011], with a root mean square of 4.67. On their own k-mesh, these sums have 0.33 states per eV and atom at the Fermi level.", "The resistivity times λ is 16.6 × 10⁻¹⁶ Ω m² at 20° from [1−11], 17.2 at 13° from [11−1] and 18.5 at 14° from [111], with a harmonic mean of 17.4."]}, "run_times": {"this_property": ["r²SCAN single point with band energies, 22 runs (14 atoms, 168 k-points): from 21 s (bands at 126 k-points) to 86 s (bands at 798 k-points) on 16 vCPUs, summing to 18 min.", "BoltzTraP2, band interpolation and Boltzmann transport, 4 runs (14 atoms, 8 bands): from 7 s (126 irreducible k-points) to 46 s (2,732 irreducible k-points) on 4 vCPUs (AMD EPYC), summing to 78 s.", "BoltzTraP2, band interpolation and Boltzmann transport (14 atoms, 8 bands, 7,981 irreducible k-points): 2.5 min on 32 vCPUs (Intel Xeon).", "Together these used 6.1 vCPU-hours."]}}